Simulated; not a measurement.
{"formula": "LiBaYCl6", "space_group": "P-31c", "property": "electric field gradients and quadrupole couplings", "method": {"name": "r²SCAN+rVV10", "program": "dft", "known_error": "In our tests on 74 crystals, 83 quadrupole couplings of various elements lay typically 10% from the measured ones, and within 25% four times in five, though small ones can be far off."}, "notes": ["The gradients are for atoms at rest. Vzz is the tensor's principal value of largest size. A coupling is the size of eQVzz/h, for the isotope's tabulated quadrupole moment Q (Stone, IAEA, INDC(NDS)-0833, 2021).", "The remaining notes are on the crystal's structure and ground state.", "The gap of a halide in r²SCAN+rVV10 is typically 25 to 35% too narrow, by our tests."], "caution": "Some of these results are doubtful; see the notes after them.", "values": {"sites": {"Li": {"Vzz_1e21_V_per_m2": -0.017, "asymmetry": 0.0, "isotope": "7Li", "quadrupole_coupling_size_MHz": 0.016, "highest_NQR_line_MHz": 0.008}, "Ba": {"Vzz_1e21_V_per_m2": -1.7, "asymmetry": 0.0, "isotope": "137Ba", "quadrupole_coupling_size_MHz": 9.71, "highest_NQR_line_MHz": 4.85}, "Y": {"Vzz_1e21_V_per_m2": 0.25, "asymmetry": 0.0}, "Cl": {"Vzz_1e21_V_per_m2": 3.2, "asymmetry": 0.87, "Vzz_axis": "at 83° to its shortest bond (to Li)", "isotope": "35Cl", "quadrupole_coupling_size_MHz": 6.32, "highest_NQR_line_MHz": 3.54}}}, "structure": {"cell": {"a": 6.715, "c": 13.202}, "sites": [["Li", "2c", "1/3", "2/3", 0.25], ["Ba", "2b", 0, 0, 0], ["Y", "2d", "2/3", "1/3", 0.25], ["Cl", "12i", 0.0076, 0.3725, 0.1368]], "relaxed_in": "r²SCAN+rVV10", "starting_structure": "a calculated one from the Alexandria database"}, "ground_state": {"method": "r²SCAN+rVV10", "program": "dft", "energy_above_hull_meV_per_atom": 51, "magnetic_order": "none"}, "notes_on_the_results": {"notes": ["By Löwdin's projections, Cl's p orbital along the axis of Vzz holds 1.79 electrons, and the two across it 1.87 each on average. These counts move charge from anions to cations, so they compare only between sites with like neighbours, and to about 0.03 electron. In our tests an imbalance of under 0.2 electron followed the gradient poorly.", "Where the asymmetry is near 1, Vzz's sign and axis say little."]}, "run_times": {"this_property": ["r²SCAN+rVV10 single point with electric field gradients (18 atoms, 75 k-points): 26 s on 4 vCPUs (Intel Xeon).", "r²SCAN+rVV10 single point (18 atoms, 75 k-points): 59 s on 4 vCPUs (Intel Xeon).", "Together these used 5.7 vCPU-minutes."]}}